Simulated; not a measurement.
{"subject": "A step of wet etching: the Hf–O bond of Hf(OH)₂F–OHf(OH)₃, attacked in water by H₃O⁺ (hydrolysis), with 3 further water molecules", "context": "The cluster is a free molecule that stands for one site of HfO₂, with no lattice to hold it. A metal starts with at most four neighbours here, fewer than it has in many solids, and so may react far more easily than its film. Its levels include its uptake of water, which is taken to be fast, so they aren't like for like with a nonmetal's. It can take up only the case's own few waters, which it shares with any second metal, so it may still have too few. The etchant is met in acid baths. Clusters and etchants are crossed systematically, so this needn't be a workable etch, and one step's rate isn't a film's etch rate.", "cluster_smiles": "[OH][Hf]([OH])([OH])[O:2][Hf:1]([OH])([OH])[F]", "etchant_smiles": "[OH3+:3]", "numbered_atoms": "1 is the centre, 2 leaves it, and 3 or an atom like it attacks. Protons on N, O, S and halogens are free to move, so the names are of the starting forms.", "total_charge": 1, "method": {"search": "A learned potential (OrbMol-v2), with a correction for the solvent that we fitted to DFT, searched at random for the complexes, intermediates and saddles, with protons passing directly or by way of the other molecules. It kept only paths on which the named etchant breaks the named bond, though a water may bind the centre too, and which leave the cluster's other bonds whole. So an attack by another of the molecules, on another bond or on a capping group may be faster. It also left out structures with a further bridge to a metal, which can be much lower. Most of that search ran on a quicker network that we taught to copy the potential, which then refined the lowest. A second search tried more of the waters on each metal, and other ways of sharing them and their protons, at the minima and saddles of the likelier paths, and a third did so again at those that then seemed to decide the barrier. DFT converged those that seemed clearly lower, and ωB97M-V chose among them. B3LYP-D4 binds each of a metal's ligands about 10 kJ/mol more weakly than ωB97M-V. That, and its liking for H₃O⁺, were then allowed for in choosing those forms, the paths and the side wells. All structures are closed shells, so no path by way of radicals, or of the solid's own electrons and holes, was searched.", "structures_and_vibrations": "B3LYP-D4 in PySCF, in a C-PCM continuum of water with SMD's radii (but at least 2 Å for metals), then converged the lowest candidates, followed each saddle downhill to both its ends by relaxations in short steps, and gave the vibrations, by differences of its forces. Its basis is def2-SVP on H to F, and def2-TZVP on heavier atoms without the main groups' f functions, with diffuse functions on N, chalcogens and halogens. Every structure, vibration and energy here is from DFT or beyond. ", "energies": "Final energies are single points by PySCF, in the def2-TZVPD basis with density fitting, in SMD's continuum of water at 25 °C, with SMD18's radii for Br and I and at least 2 Å for each metal. Elements past Kr have def2's scalar-relativistic core potentials, and there is no other relativity, no spin–orbit coupling and no counterpoise correction. The second continuum is C-PCM, with 1.2 times the van der Waals radii (1.32 Å for H, and at least 2.4 Å for metals) and no surface tensions. The values in a vacuum are on the same structures. There most ions with two or more negative charges don't bind their last electrons, which only the basis holds in. CCSD(T) is a composite estimate of its basis limit in a vacuum, with ωB97M-V's solvation energy added: Hartree–Fock in quadruple zeta, MP2's correlation extrapolated from triple and quadruple zeta (both by PySCF), and Psi4's DLPNO-CCSD(T) less its local MP2 in triple zeta, with its normal cut-offs, but for a tight one on pairs and looser ones on triples. The bases are jun-cc-pV(n+d)Z for H, B to F and Al to Cl, cc-pwCVnZ for the d block, and aug-cc-pwCVnZ less its highest diffuse shell for the heavier p block, with core potentials from Cu on. The d block's outer cores and the heavier p block's d shells are correlated, and other cores are frozen. On 14 small reactions of ours, the local approximation was 0.014 eV (0.6% of their mean size) from canonical CCSD(T) on average, and at most 0.04 eV (3%), and bound every complex a little too weakly.", "charges_and_bond_orders": "Charges, Wiberg's bond orders (both in intrinsic atomic orbitals) and frontier levels are ωB97M-V's in SMD. Atoms are numbered by their lines in that point's own structure, and angles are in degrees.", "free_energies": "A free energy adds to each method's energy the zero-point and thermal terms of a rigid rotor and harmonic oscillator, with Grimme's free-rotor entropy for soft modes, at 1 mol/L. Each state is the lowest arrangement that was found for it, with no symmetry number or entropy of conformers, so values are for one bond. Changes of conformer and of hydrogen bonds, the moves of protons away from an intermediate's centre or within the reactants' and products' complexes, and a metal's uptake of water are all taken to be fast.", "barriers_and_rates": "The barrier is the largest rise in free energy along the path, from the separate reactants, their complex, or any intermediate that is reached before that rise's top. B3LYP-D4, with estimated thermal terms, judges which minima off the path are so reached. But where such a minimum seemed deep enough to raise the barrier, and its way in lay within about 30 kJ/mol of that top, ωB97M-V at 25 °C settles it for all methods. Every method's barrier is along the path that is lowest by ωB97M-V, which needn't be its own lowest. Rates are Eyring's, with no tunnelling or recrossing. The continuum is that of pure water at 25 °C at every temperature, which is a rough stand-in for a hot or concentrated bath, and its own entropy is counted in the energy. Bringing molecules together costs a gas's entropy here, so a barrier from the separate reactants probably grows too fast with temperature, by roughly 15 kJ/mol in 100 K, and these rates give no reliable activation energy."}, "known_errors": "These calculations missed their check against measurements, in every method. On 31 measured rates of molecules in water, ωB97M-V's barriers are 13 kJ/mol (17%) off on average, which is over a hundredfold in rate. It orders 49 of 53 clearly different pairs of molecules' rates rightly, but its differences are about as far off as the measured ones are large. Against 19 etch rates of Si, Ge and their compounds, each taken as one site's barrier, it's 27 kJ/mol (30%) off, and orders only 16 of 21 clear pairs rightly, so it doesn't predict selectivities. Its 22 activation energies are 30 kJ/mol (51%) too low on average. No molecule tested an oxidation, fluoride's attack on Si, or any bond of Si or Ge but Si–O, and nothing tested HfO₂, ZrO₂, a low-k film or any III–V compound but AlN. For metals, ωB97M-V's barriers are 15 kJ/mol (29%) too low on average for eight exchanges on dissolved Al and Ga. Against nine etch rates of metals' oxides they are 44 (54%) too low, and order only 8 of 14 clear pairs rightly. Water's own path also runs in such a bath, so a barrier above water's doesn't mean that this etchant slows the step. In our own tests, three new searches in place of the one, with an earlier and less thorough way of following them up, moved 102 barriers by 4 kJ/mol (6%) on average, 13 of them by over 10, and by at most 26. Converging and vibrating the structures again in a triple-zeta basis on every atom moved 21 smaller cases' barriers by 1.2 kJ/mol (1.4%) on average, and by at most 4. The forces leave out the grid's response. Adding it, on a finer grid, moved 34 structures' free energies by 0.3 kJ/mol on average (0.4% of a typical barrier), and by at most 3.", "separate_reactants": {"about": "The zero of every level is the cluster alone at 1 mol/L, and the etchant together with its waters at 1 mol/L, each in the continuum. Its metal has taken up no more water there, so the other levels include any that it then binds.", "cluster": {"centre": "Hf6", "centre's_charge": 1.92, "centre's_neighbours": [{"atoms": "Hf6–O5", "group": "O(Hf), which leaves", "length_ang": 1.962, "bond_order": 0.92, "charge": -0.86, "hydrogen_bonds_accepted": 0}, {"atoms": "Hf6–O7", "group": "OH", "length_ang": 1.98, "bond_order": 0.88, "charge": -0.89, "hydrogen_bonds_accepted": 0, "angle_from_the_leaving_atom": 102}, {"atoms": "Hf6–O8", "group": "OH", "length_ang": 1.989, "bond_order": 0.87, "charge": -0.87, "hydrogen_bonds_accepted": 0, "angle_from_the_leaving_atom": 111}, {"atoms": "Hf6–F9", "group": "F", "length_ang": 1.979, "bond_order": 0.7, "charge": -0.58, "hydrogen_bonds_accepted": 0, "angle_from_the_leaving_atom": 111}], "highest_filled_eV": -11.003, "lowest_empty_eV": 0.509, "imaginary_modes_counted_as_real_per_cm": ["34i"]}, "etchant_with_its_waters": {"molecules": "H₃O⁺ + 3 H₂O", "highest_filled_eV": -12.24, "imaginary_modes_counted_as_real_per_cm": ["30i"]}}, "mechanism": "hydrolysis, in which the metal's uptake of water isn't counted as a step of its own", "lowest_path_found": [{"point": "the reactants' complex", "molecules": "Hf₂H₁₄O₁₀F⁺", "free_energy_at_25_C_kJ_per_mol": {"ωB97M-V": -145.9, "PBE0-D3(BJ)": -112.2, "r²SCAN-D4": -130.2, "LC-ωPBE-D3(BJ)": -139.3, "ωB97M-V in C-PCM": -186.8}, "energy_without_thermal_terms_by_ωB97M-V_kJ_per_mol": -214.4, "centre": "Hf6", "centre's_charge": 1.78, "centre's_neighbours": [{"atoms": "Hf6–O5", "group": "OH(Hf), which leaves", "length_ang": 2.173, "bond_order": 0.46, "charge": -0.81, "hydrogen_bonds_accepted": 0}, {"atoms": "Hf6–O7", "group": "OH", "length_ang": 1.996, "bond_order": 0.87, "charge": -0.86, "hydrogen_bonds_accepted": 0, "angle_from_the_leaving_atom": 95}, {"atoms": "Hf6–O8", "group": "OH", "length_ang": 1.995, "bond_order": 0.88, "charge": -0.86, "hydrogen_bonds_accepted": 0, "angle_from_the_leaving_atom": 96}, {"atoms": "Hf6–F9", "group": "F", "length_ang": 2.001, "bond_order": 0.66, "charge": -0.59, "hydrogen_bonds_accepted": 0, "angle_from_the_leaving_atom": 159}, {"atoms": "Hf6–O10", "group": "OH₂", "length_ang": 2.279, "bond_order": 0.34, "charge": -0.72, "hydrogen_bonds_accepted": 0, "angle_from_the_leaving_atom": 82}, {"atoms": "Hf6–O12", "group": "OH₂", "length_ang": 2.277, "bond_order": 0.34, "charge": -0.72, "hydrogen_bonds_accepted": 0, "angle_from_the_leaving_atom": 82}]}, {"point": "saddle 1", "what": "Between the two ends of its descents, Hf6–O5 breaks.", "unstable_mode_per_cm": "67i", "that_mode_mostly_changes": ["O5–Hf6"], "free_energy_at_25_C_kJ_per_mol": {"ωB97M-V": -79.8, "PBE0-D3(BJ)": -55.1, "r²SCAN-D4": -71.6, "LC-ωPBE-D3(BJ)": -75.2, "ωB97M-V in C-PCM": -116.1}, "energy_without_thermal_terms_by_ωB97M-V_kJ_per_mol": -153.7, "centre": "Hf6", "centre's_charge": 1.87, "centre's_neighbours": [{"atoms": "Hf6–O5", "group": "OH(Hf), which leaves", "length_ang": 3.105, "bond_order": 0.07, "charge": -0.81, "hydrogen_bonds_accepted": 1}, {"atoms": "Hf6–O7", "group": "OH₂", "length_ang": 2.242, "bond_order": 0.37, "charge": -0.72, "hydrogen_bonds_accepted": 0, "angle_from_the_leaving_atom": 54}, {"atoms": "Hf6–O8", "group": "OH", "length_ang": 2.072, "bond_order": 0.65, "charge": -0.85, "hydrogen_bonds_accepted": 1, "angle_from_the_leaving_atom": 85}, {"atoms": "Hf6–F9", "group": "F", "length_ang": 2.001, "bond_order": 0.66, "charge": -0.59, "hydrogen_bonds_accepted": 0, "angle_from_the_leaving_atom": 75}, {"atoms": "Hf6–O10", "group": "OH", "length_ang": 2.031, "bond_order": 0.74, "charge": -0.83, "hydrogen_bonds_accepted": 1, "angle_from_the_leaving_atom": 81}, {"atoms": "Hf6–O12", "group": "OH", "length_ang": 1.971, "bond_order": 0.94, "charge": -0.83, "hydrogen_bonds_accepted": 0, "angle_from_the_leaving_atom": 169}]}, {"point": "the products' complex", "molecules": "HfH₈O₅F⁺ + HfH₆O₅", "free_energy_at_25_C_kJ_per_mol": {"ωB97M-V": -98.1, "PBE0-D3(BJ)": -76.6, "r²SCAN-D4": -90.8, "LC-ωPBE-D3(BJ)": -95.2, "ωB97M-V in C-PCM": -131.9}, "energy_without_thermal_terms_by_ωB97M-V_kJ_per_mol": -166.6, "centre": "Hf6", "centre's_charge": 1.77, "centre's_neighbours": [{"atoms": "Hf6–O5", "group": "OH(Hf), which leaves", "length_ang": 4.369, "bond_order": 0, "charge": -0.84, "hydrogen_bonds_accepted": 1}, {"atoms": "Hf6–O7", "group": "OH", "length_ang": 1.999, "bond_order": 0.86, "charge": -0.86, "hydrogen_bonds_accepted": 0}, {"atoms": "Hf6–O8", "group": "OH", "length_ang": 1.985, "bond_order": 0.9, "charge": -0.84, "hydrogen_bonds_accepted": 0}, {"atoms": "Hf6–F9", "group": "F", "length_ang": 1.99, "bond_order": 0.68, "charge": -0.58, "hydrogen_bonds_accepted": 0}, {"atoms": "Hf6–O10", "group": "OH₂", "length_ang": 2.249, "bond_order": 0.37, "charge": -0.71, "hydrogen_bonds_accepted": 0}, {"atoms": "Hf6–O12", "group": "OH₂", "length_ang": 2.241, "bond_order": 0.38, "charge": -0.71, "hydrogen_bonds_accepted": 0}, {"atoms": "Hf6–O13", "group": "OH₂", "length_ang": 2.226, "bond_order": 0.39, "charge": -0.72, "hydrogen_bonds_accepted": 0}]}], "barrier": {"at_25_C_kJ_per_mol": {"ωB97M-V": 66.1, "PBE0-D3(BJ)": 57.1, "r²SCAN-D4": 58.7, "LC-ωPBE-D3(BJ)": 64.1, "ωB97M-V in C-PCM": 70.7}, "range_over_the_methods_kJ_per_mol": 13.6, "that_range_as_percent_of_ωB97M-V's_barrier": 21, "by_ωB97M-V_it_runs": "from the reactants' complex to saddle 1", "its_parts_by_ωB97M-V_kJ_per_mol": {"energy_in_a_vacuum": 22.0, "the_continuum": 38.7, "zero_point_energy": 0.6, "thermal_enthalpy": -5.1, "minus_T_times_entropy": 9.9}, "the_same_rise_by_the_structures'_B3LYP-D4_kJ_per_mol": 53.4}, "rates": [{"celsius": 25, "barrier_by_ωB97M-V_kJ_per_mol": 66.1, "log10_of_the_rate_per_second_with_1_mol_per_L_of_etchant": {"ωB97M-V": 1.2, "PBE0-D3(BJ)": 2.8, "r²SCAN-D4": 2.5, "LC-ωPBE-D3(BJ)": 1.6, "ωB97M-V in C-PCM": 0.4}}, {"celsius": 80, "barrier_by_ωB97M-V_kJ_per_mol": 68.0, "log10_of_the_rate_per_second_with_1_mol_per_L_of_etchant": {"ωB97M-V": 2.8, "PBE0-D3(BJ)": 4.1, "r²SCAN-D4": 3.9, "LC-ωPBE-D3(BJ)": 3.1, "ωB97M-V in C-PCM": 2.1}}, {"celsius": 160, "barrier_by_ωB97M-V_kJ_per_mol": 70.9, "log10_of_the_rate_per_second_with_1_mol_per_L_of_etchant": {"ωB97M-V": 4.4, "PBE0-D3(BJ)": 5.5, "r²SCAN-D4": 5.3, "LC-ωPBE-D3(BJ)": 4.6, "ωB97M-V in C-PCM": 3.9}}], "net_reaction": {"about": "That bond's reaction with the neutral reagent, between separate molecules in the continuum with no explicit water, each at 1 mol/L but for water, which is pure. Against eight measured equilibria, ωB97M-V's net reactions are 28 kJ/mol (109%) too favourable for the four in which HF replaces a borate's OH, and 6 (47%) off on average for the rest.", "smiles": "O + [OH][Hf]([OH])([OH])[O][Hf]([OH])([OH])[F] >> [OH][Hf]([OH])([OH])[F] + [OH][Hf]([OH])([OH])[OH]", "free_energy_at_25_C_kJ_per_mol": {"ωB97M-V": 3.7, "PBE0-D3(BJ)": 5.6, "r²SCAN-D4": 5.7, "LC-ωPBE-D3(BJ)": 3.1, "CCSD(T)": 11.0, "ωB97M-V in C-PCM": -1.0}, "energy_without_thermal_terms_by_ωB97M-V_kJ_per_mol": 38.4}, "starts_in_the_search": 11588, "series": ["M(OH)₂F–OM(OH)₃, in which what changes is the element M", "Hf(OH)₂F–OHf(OH)₃ with each etchant"], "structures_ang": {"the separate cluster": ["O 1.640 -1.171 -0.438", "Hf 0.904 -0.185 1.151", "O 0.661 -1.398 2.707", "O 2.119 1.329 1.581", "O -0.874 0.432 0.547", "Hf -1.859 0.207 -1.135", "O -0.525 -0.728 -2.261", "O -2.336 1.966 -1.932", "F -3.474 -0.909 -0.883", "H 2.053 -2.045 -0.393", "H 1.219 -1.439 3.496", "H 1.900 2.271 1.595", "H 0.303 -0.984 -1.795", "H -1.731 2.655 -2.241"], "the reactants' complex": ["O -0.410 1.985 1.159", "Hf -0.306 1.378 -0.778", "O 1.722 1.320 -0.799", "O -0.413 0.385 -2.858", "O -0.456 -0.699 -0.239", "Hf 0.524 -1.975 1.221", "O 0.898 -3.452 -0.069", "O -1.156 -2.775 1.941", "F 1.769 -2.512 2.693", "O 2.366 -0.841 0.501", "O -0.711 3.036 -1.779", "O 0.244 -0.132 2.529", "O -2.591 1.080 -0.833", "H -1.118 2.532 1.528", "H 2.288 1.601 -1.531", "H -0.219 0.928 -3.639", "H 0.021 -0.473 -3.000", "H -1.738 -2.477 2.652", "H -3.162 1.860 -0.921", "H 3.064 -0.657 1.147", "H 2.213 0.012 -0.021", "H -1.261 3.341 -2.511", "H 1.631 -3.560 -0.688", "H -0.022 0.734 2.078", "H -1.096 -1.211 -0.758", "H -3.021 0.489 -0.194", "H 0.940 0.084 3.169"], "saddle 1": ["O -1.354 -0.811 1.076", "Hf 0.762 -1.517 0.826", "O 2.728 -1.800 0.976", "O 0.476 -1.605 3.109", "O 0.583 -0.984 -1.141", "Hf -0.980 1.607 -1.834", "O 1.183 1.220 -2.279", "O -0.157 2.346 -0.081", "F -1.196 0.413 -3.425", "O -2.430 0.651 -0.781", "O 1.126 0.642 1.317", "O -1.711 3.286 -2.561", "O 0.242 -3.429 0.742", "H -1.811 -0.245 0.369", "H 3.463 -1.187 1.106", "H 0.738 -2.422 3.564", "H 0.820 -0.870 3.645", "H 2.046 0.935 1.404", "H -0.729 2.878 0.492", "H -1.691 -0.533 1.942", "H -3.137 0.180 -1.248", "H 0.621 1.359 0.779", "H 1.243 0.294 -1.876", "H 0.243 -1.614 -1.794", "H 1.830 1.777 -1.816", "H -0.584 -3.926 0.796", "H -2.324 3.353 -3.308"], "the products' complex": ["O 1.001 1.924 -0.205", "Hf 1.197 1.008 1.589", "O 1.805 1.727 3.338", "O 3.437 1.107 1.067", "O 1.339 -1.005 1.363", "Hf -1.676 -1.092 -1.797", "O -3.058 -2.463 -1.342", "O -2.794 0.016 -3.007", "F -0.732 -2.114 -3.219", "O 0.200 0.141 -1.941", "O -0.811 0.939 1.886", "O -0.534 -2.017 -0.104", "O -2.186 0.397 -0.224", "H 1.627 2.566 -0.571", "H 2.447 2.425 3.524", "H 3.740 0.797 0.197", "H 4.092 0.798 1.714", "H -3.513 0.653 -2.919", "H -2.616 1.223 -0.495", "H 0.500 0.856 -1.292", "H 0.999 -0.248 -2.327", "H -1.250 0.738 2.724", "H -2.992 -3.232 -0.760", "H 0.222 -1.624 0.448", "H 2.201 -1.438 1.274", "H -1.661 0.591 0.628", "H -0.982 -2.673 0.451"]}, "run_times": ["search by a learned potential (OrbMol-v2) plus a model of solvation (27 atoms): 694 s on 32 vCPUs (AMD EPYC).", "convergence of saddles, with the descents to their ends, by B3LYP-D4 in C-PCM water, in PySCF (27 atoms): 1,258 s on 16 vCPUs (AMD EPYC).", "relaxation of the lowest candidates by B3LYP-D4 in C-PCM water, in PySCF, 2 runs (27 atoms): 596 to 832 s each on 16 vCPUs (Intel Xeon).", "search by a learned potential (OrbMol-v2) plus a model of solvation, 5 runs (13 to 27 atoms): 116 to 909 s each on 16 vCPUs (AMD EPYC, Intel Xeon).", "vibrations by B3LYP-D4 in C-PCM water, in PySCF, 3 runs (27 atoms): 640 to 835 s each on 32 vCPUs (AMD EPYC, Intel Xeon).", "def2-TZVPD single points in PySCF, in four functionals in SMD water, and in ωB97M-V also in C-PCM and a vacuum, 3 runs (27 atoms): 768 to 786 s each on 8 vCPUs (AMD EPYC, Intel Xeon).", "relaxation of the lowest candidates by B3LYP-D4 in C-PCM water, in PySCF (14 atoms): 360 s on 8 vCPUs (AMD EPYC).", "vibrations by B3LYP-D4 in C-PCM water, in PySCF (14 atoms): 336 s on 16 vCPUs (AMD EPYC).", "relaxation of the lowest candidates by B3LYP-D4 in C-PCM water, in PySCF, 4 runs (3 to 13 atoms): 17 to 189 s each on 4 vCPUs (AMD EPYC).", "vibrations by B3LYP-D4 in C-PCM water, in PySCF, 4 runs (3 to 13 atoms): 7 to 174 s each on 4 vCPUs (AMD EPYC, Intel Xeon).", "search by a learned potential (OrbMol-v2) plus a model of solvation, 3 runs (3 to 9 atoms): 10 to 290 s each on 4 vCPUs (AMD EPYC).", "def2-TZVPD single points in PySCF, in four functionals in SMD water, and in ωB97M-V also in C-PCM and a vacuum, 5 runs (3 to 14 atoms): 18 to 405 s each on 4 vCPUs (AMD EPYC)."]}